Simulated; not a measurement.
{"formula": "Mo4Rh2Ir3", "space_group": "C2/m", "property": "Mössbauer parameters", "of": {"nucleus": "193Ir"}, "method": {"name": "r²SCAN", "program": "dft", "known_error": "These runs use's own PAW data, which differ from the ground state's."}, "notes": ["Spin–orbit coupling is left out, which can move the gradients at and beside Ir. In our tests it moved some heavy elements' by next to nothing, and Bi's in Bi₂Se₃ by over half."], "values": {"sites": {"Ir1": {"isomer_shift_mm_per_s": 1.32, "quadrupole_splitting_mm_per_s": -0.53, "Vzz_1e21_V_per_m2": -3.35, "asymmetry": 0.34, "Vzz_axis": "towards a neighbouring Mo"}, "Ir2": {"isomer_shift_mm_per_s": 0.97, "quadrupole_splitting_mm_per_s": -0.48, "Vzz_1e21_V_per_m2": -3.1, "asymmetry": 0.21, "Vzz_axis": "at 15° to its shortest bond (to Mo)"}}, "mean_isomer_shift_mm_per_s": 1.09}, "structure": {"cell": {"a": 8.727, "b": 3.88, "c": 8.204, "beta": 108.69}, "sites": [["Mo", "4i", 0.0098, 0, 0.336], ["Mo", "4i", 0.3308, 0, 0.107], ["Rh", "4i", 0.3347, 0, 0.78], ["Ir", "2a", 0, 0, 0], ["Ir", "4i", 0.3341, 0, 0.4416]], "relaxed_in": "r²SCAN", "starting_structure": "a calculated one from the Alexandria database"}, "ground_state": {"method": "r²SCAN", "program": "dft", "energy_above_hull_meV_per_atom": 85, "magnetic_order": "none"}, "notes_on_the_results": {"notes": ["The parameters are for atoms at rest. Velocities are for the γ ray of 73 keV. The splitting has the sign of eQVzz, for the ground level's tabulated quadrupole moment Q of +751 mb (Stone, IAEA, INDC(NDS)-0833, 2021). A site's number counts its element's sites in the structure's order.", "By Löwdin's projections in the DFT code, Ir1's d orbitals hold 7.83 electrons, and dxy + dx²−y² − (dxz + dyz)/2 − dz² is 0.00, with z along the axis of Vzz; Ir2's d orbitals hold 7.85 electrons, and dxy + dx²−y² − (dxz + dyz)/2 − dz² is −0.01, with z along the axis of Vzz. These counts move charge from anions to cations, so they compare only between sites with like neighbours, and to about 0.03 electron. A positive imbalance makes Vzz more positive, but uneven p orbitals, which aren't counted, often outweigh it.", "The isomer shift is against Ir metal, from the density at the nucleus by a straight line that is fitted to the measured shifts of 7 sites. So few sites make the known error itself unsure, and five of them are complex ions, which we calculated in salts of our own choice."]}, "run_times": {"this_property": ["r²SCAN single point with electric field gradients (9 atoms, 3,267 k-points): 76 s on 16 vCPUs (Intel Xeon).", "r²SCAN single point with electric field gradients on a coarser k-mesh as a check (9 atoms, 1,512 k-points): 99 s on 4 vCPUs (Intel Xeon).", "r²SCAN single point (9 atoms, 675 k-points): 13 s on 16 vCPUs (AMD EPYC).", "Together these used 30 vCPU-minutes."]}}